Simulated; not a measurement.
{"formula": "GeO2", "space_group": "P4_2/mnm", "property": "a dopant's or impurity's charge states, levels and formation energy", "of": {"defect": "interstitial Li"}, "series": ["Guests between the atoms in GeO2 (P4_2/mnm)", "Li between the atoms in different crystals"], "results": {"r²SCAN": {"method": {"name": "r²SCAN supercell at one k-point, searched from several starting structures in PBEsol, corrected for its size, and set against HSE06's band edges, with the energies of the states that are stable or nearly so from a larger supercell of 234 atoms", "program": "VASP 6.6.1 for the supercells and the alignment of the band edges, and our DFT code for the host's permittivities, gap in HSE06 and competing phases, with our own scripts for the search, the relaxations and the size correction", "known_error": "As it's run here, against 10 measured levels of interstitials (all in Si or Ge), this method was 0.08 eV off on average, or 7% of the gap (18% at worst), where guessing mid-gap is 27% off. Any that it didn't find in the gap (2) count as at its edge. That passed our mark. The tests of the method as it's run here weren't blind: the calculation, and our rules for which values count, were refined after results on those cases had been seen, though nothing was fitted to them. Formation energies were checked only for 8 interstitial 3d metals in Si, and were 0.43 eV (16%) from measured ones on average, and mostly too low.", "formation_energies": "They are VASP's, all lowered by 0.07 eV, which is our DFT code's difference from it on single points at a charge of +1, each with its own elements. That is because VASP's PAW files here are lighter."}, "values": {"host_band_gap_in_HSE06_eV": 3.76, "stable_charges": [1, 0], "transition_levels": [{"charges": "+1/0", "rests_on": "a hydrogen-like model with r²SCAN's band mass", "above_valence_band_eV": 3.73, "below_conduction_band_eV": 0.02, "kind": "shallow donor"}], "formation_energy_with_fermi_level_at_valence_band_top_eV": {"+1": -1.37, "0": 2.36}, "formation_energy_with_fermi_level_in_mid_gap_eV": 0.51, "growth_for_these_energies": {"favours_the_defect": "most", "chemical_potentials_from_elements_at_0_K_eV": {"Li": -2.31}, "in_equilibrium_with": ["elemental Ge", "solid Li₄Ge₅O₁₂ from the Materials Project"]}}, "bader_charges": {"method": "Bader's partition of r²SCAN's density in our DFT code, on VASP's structures and spins, in units of e. They are usually much smaller than formal charges.", "by_the_cell's_charge": {"+1": {"guest": 0.87, "nearest_neighbours": [{"element": "O", "count": 6, "mean_charge": -1.33, "in_the_perfect_crystal": -1.3}]}}}, "second_code": {"method": "Our DFT code repeated the stable states in r²SCAN as single points on VASP's structures and spins, with its own PAW files and its own energies of the elements. It then searched each for a lower electronic state, with the spin free and the atoms held. The structures, the band edges, any change in a larger supercell and any hydrogen-like estimate are taken from the first calculation, so those aren't checked.", "formation_energy_from_the_elements_in_mid_gap": {"VASP_eV": -1.73, "dft_eV": -1.8, "difference_as_percent": -4.1}, "search_by_charge": {"+1": "It found no state more than 0.05 eV lower."}}}, "HSE06": {"method": {"name": "HSE06 supercell at one k-point, with the atoms relaxed from where r²SCAN left them after a search in PBEsol, and corrected for its size, with r²SCAN's changes of energy in a larger supercell of 234 atoms", "program": "Our DFT code, after the semilocal runs in VASP 6.6.1, with our own scripts for the search, the relaxations and the size correction", "known_error": "As it's run here, against 9 measured levels of interstitials (all in Si or Ge), this method was 0.13 eV off on average, or 12% of the gap (28% at worst), where guessing mid-gap is 26% off. Any that it didn't find in the gap (2) count as at its edge. That missed our pass mark, since it lacked over a fifth of the levels. It gave no value for 1 more. The tests of the method as it's run here weren't blind: the calculation, and our rules for which values count, were refined after results on those cases had been seen, though nothing was fitted to them."}, "values": {"host_band_gap_eV": 3.78, "stable_charges": [1, 0], "transition_levels": [{"charges": "+1/0", "rests_on": "a hydrogen-like model with r²SCAN's band mass", "above_valence_band_eV": 3.75, "below_conduction_band_eV": 0.02, "kind": "shallow donor"}]}}, "DD-RSH-CAM": {"method": {"name": "DD-RSH-CAM supercell at one k-point, with the atoms relaxed from where r²SCAN left them after a search in PBEsol, and corrected for its size, with r²SCAN's changes of energy in a larger supercell of 234 atoms", "program": "Our DFT code, after the semilocal runs in VASP 6.6.1, with our own scripts for the search, the relaxations and the size correction", "known_error": "As it's run here, against 9 measured levels of interstitials (all in Si or Ge), this method was 0.23 eV off on average, or 20% of the gap (54% at worst), and mostly too high, where guessing mid-gap is 26% off. Any that it didn't find in the gap (2) count as at its edge. That missed our pass mark, since it lacked over a fifth of the levels. It gave no value for 1 more. The tests of the method as it's run here weren't blind: the calculation, and our rules for which values count, were refined after results on those cases had been seen, though nothing was fitted to them."}, "values": {"host_band_gap_eV": 5.19, "stable_charges": [1, 0], "transition_levels": [{"charges": "+1/0", "rests_on": "a hydrogen-like model with r²SCAN's band mass", "above_valence_band_eV": 5.17, "below_conduction_band_eV": 0.02, "kind": "shallow donor"}]}}}, "agreement": "The functionals r²SCAN, HSE06 and DD-RSH-CAM agree that this defect can turn positive (a donor level), and that it is stable at a charge of +1 and 0. A level counts here however deep it is, and needn't dope the crystal. The one level that can be compared is (+1/0): r²SCAN, HSE06 and DD-RSH-CAM make it shallow by the same hydrogen-like model, and differ by 1% of the gap. These results aren't independent: the hybrids start from r²SCAN's structures and spins, or from each other's, and try no other charge, and r²SCAN takes HSE06's band edges.", "formation_energy_from_the_elements_in_mid_gap": {"about": "The guest comes from its element at 0 K, and any atom that it replaces returns to its own, so no compound limits their chemical potentials. The Fermi level is in the middle of HSE06's gap, and each method has its own lowest charge there. The elements have r²SCAN's structures and magnetic orders in each method, but for weak moments and moves worth under 0.05 eV, and any change that r²SCAN found in a larger supercell is added in each. Unless it's noted otherwise, the r²SCAN and rev-vdW-DF2 values are VASP's, shifted by our DFT code's difference from it on single points in r²SCAN. The HSE06 value comes from the same code and supercells as its levels, with no dispersion forces. The rev-vdW-DF2 value comes from single points in VASP on r²SCAN's structures and spins, at each charge within 0.5 eV of the lowest in r²SCAN. HSE06's and rev-vdW-DF2's formation energies haven't been checked against measurements.", "r²SCAN": {"program": "VASP, shifted towards our DFT code", "charge": 1, "energy_eV": -1.8}, "HSE06": {"program": "our DFT code", "charge": 1, "energy_eV": -1.77, "by_charge_with_fermi_level_at_valence_band_top_eV": {"+1": -3.66}}, "rev-vdW-DF2": {"program": "VASP, shifted towards our DFT code", "charge": 1, "energy_eV": -1.78}, "agreement": {"on_the_sign": "they agree", "spread_eV": 0.03, "spread_as_percent_of_the_mean_size": 2}}, "explaining_quantities": {"about": "These are for the first supercell, and the charges that came out stable, except those whose energy is only an estimate. Each functional relaxes from the last one's structure, and stops once it's predicted to gain under 8 meV more (16 in r²SCAN, after its first step), so distances may be a few hundredths of an Å off its own minimum, or still the last one's. One k-point can split bonds that should be equal, by as much as 6% for a soft centre in a narrow gap, and so a splitting of that size doesn't show a real distortion. A guest's move off its site may be false too. Orbitals are Kohn–Sham ones at the supercell's one k-point, which misses the band edges, and count from that functional's own valence-band top with no correction for the cell's charge, so they aren't transition levels. The nearest atoms needn't all be bonded.", "host_band_edges_on_r²SCAN's_structure_with_the_mean_potentials_aligned": {"r²SCAN": {"valence_band_top_eV": 0.0, "conduction_band_bottom_eV": 2.48}, "HSE06": {"valence_band_top_eV": -0.94, "conduction_band_bottom_eV": 2.82}}, "host_static_permittivity_in_r²SCAN_principal_values": [10.5, 14.3, 14.3], "r²SCAN": {"moments_and_shares": "within VASP's atomic spheres", "by_charge": {"+1": {"no_atom_moved_in_this_functional": true, "nearest_atoms_Å": {"O": [1.76, 1.76, 2.03, 2.04, 2.04, 2.04]}, "largest_move_of_a_host_atom_Å": 0.16, "the_cell's_moment_μB": 0, "highest_filled_orbital": {"eV": -0.24, "percent_on_the_guest": 0}, "lowest_empty_orbital": {"eV": 3.44, "percent_on_the_guest": 0}}}}, "HSE06": {"moments_and_shares": "Hirshfeld's and Voronoi's, in our DFT code", "by_charge": {"+1": {"nearest_atoms_Å": {"O": [1.74, 1.74, 2.05, 2.05, 2.06, 2.06]}, "largest_move_of_a_host_atom_Å": 0.16, "the_cell's_moment_μB": 0, "highest_filled_orbital": {"eV": -0.24, "percent_on_the_guest": 0}, "lowest_empty_orbital": {"eV": 4.8, "percent_on_the_guest": 0}}}}, "DD-RSH-CAM": {"moments_and_shares": "Hirshfeld's and Voronoi's, in our DFT code", "by_charge": {"+1": {"nearest_atoms_Å": {"O": [1.72, 1.72, 2.06, 2.06, 2.07, 2.07]}, "largest_move_of_a_host_atom_Å": 0.16, "the_cell's_moment_μB": 0, "highest_filled_orbital": {"eV": -0.24, "percent_on_the_guest": 0}, "lowest_empty_orbital": {"eV": 6.33, "percent_on_the_guest": 0}}}}}, "structure": {"host": {"relaxed_in": "r²SCAN", "relaxed_by": "our DFT code", "cell": {"a": 4.412, "c": 2.87}, "sites": [["Ge", "2a", 0, 0, 0], ["O", "4f", 0.3061, 0.3061, 0]], "starting_structure": "a measured one from the Crystallography Open Database"}, "defect_in_r²SCAN": {"supercell_vectors_Å": [[0.0, 8.823, -5.74], [8.823, 0.0, -5.74], [-8.823, 0.0, -5.74]], "the_16_nearest_atoms_from_the_guest_by_charge_Å": {"+1": [["O", -0.97, 1.46, 0.01], ["O", 0.98, -1.46, 0.01], ["O", -1.28, -0.79, -1.36], ["O", 1.29, 0.79, -1.36], ["O", -1.28, -0.79, 1.38], ["O", 1.29, 0.79, 1.38], ["Ge", -2.36, 0.02, 0.01], ["Ge", 2.37, -0.02, 0.01], ["Ge", 0.02, -2.26, -1.44], ["Ge", -0.01, 2.26, -1.44], ["Ge", 0.01, -2.26, 1.45], ["Ge", -0.01, 2.26, 1.45], ["O", -0.87, -3.06, 0.01], ["O", 0.87, 3.06, 0.01], ["O", -0.86, 1.37, -2.85], ["O", 0.87, -1.36, -2.85]]}}}, "notes": {"on all the methods": ["Charges from +1 to −1 were calculated, in a supercell of 96 atoms whose images lie 10.5 Å apart. There, at one mean-value k-point, away from Γ, VASP relaxed twelve defect structures with PBEsol, and then, with r²SCAN, the best at each charge that the defect held. A relaxation stops, often at its first step in the second functional, once it is predicted to gain under 4 meV more in the first or 8 meV in the second (16 after its first step), and that gain is counted. One that runs out of steps may have up to 50 meV left. The size correction (after Kumagai and Oba) uses a static permittivity of 10.5 to 14.3 by axis. Of the structures in PBEsol, 4 began from random places, at a charge of +1. Where PBEsol left other forms near the best there, the lowest few were relaxed in r²SCAN too. That stage found no clearly lower state that is counted. Since the first supercell's size can decide between close structures, one more of them, at a charge of +1, was relaxed in r²SCAN in a larger one too. No clearly lower state came of that.", "Only its likeliest places and some random ones were calculated, so a lower one may have been missed.", "A guest that takes a host atom's site, and leaves that atom between the others, can count as this defect too, but the search often misses such forms. The values aren't compared with those of the two as separate defects, which may cost less.", "Only the nearest neighbours are listed, so longer bonds may be left out.", "Every value leaves out spin–orbit coupling, which in r²SCAN hardly changes the host's gap.", "The host was relaxed with its symmetry kept. On a coarser k-mesh that both codes took, VASP's gap with the supercell's PAW files differs from our DFT code's in HSE06 by −0.042 eV (−1.1%), and in DD-RSH-CAM by −0.134 eV (−2.6%). The conduction-band bottom is set by our DFT code's gap, so depths below it from VASP's cells would change by as much against VASP's own.", "DD-RSH-CAM's share of exact exchange comes from the electronic permittivity in r²SCAN, and wasn't made self-consistent. Fitted to the screening in the random-phase approximation on r²SCAN's bands, its inverse range is 1.53 Å⁻¹.", "The search can still miss a lower structure. In 91 settled defects of a random sample, twelve further random starting structures at each charge that they held lowered the least energy at some Fermi level by over 0.1 eV in 11, in r²SCAN's first supercell. The median of those falls was 0.4 eV (17% of the gap), and the largest 1.9 eV. Counting unstable charges too, 27 of 424 states fell by over 0.1 eV. This record's values include no such further random structures.", "To scale any error here, 0.1 eV is 2.7% of this crystal's gap in HSE06. The tests and other runs of ours that the methods' notes cite mostly used earlier builds of the programs."], "on r²SCAN": ["Aligned by the mean electrostatic potential, HSE06's valence-band top lies 0.94 eV below r²SCAN's, and its conduction-band bottom 0.34 eV above r²SCAN's, whose gap is 2.48 eV with the supercell's settings. Unless it is said below, a deep level stays put while those edges move, so its depth changes by that edge's shift.", "With r²SCAN, VASP also relaxed the states that are stable or nearly so in a larger supercell, of 234 atoms whose images lie 13.5 Å apart, and corrected them likewise. That changed their energies by −0.01 eV at +1. The results include those changes, while the structures are the first cell's. Any other charge takes the change of the nearest one that was repeated. Counting from the valence-band top, the first cell alone gave (+1/0) shallow, about 0.022 eV from the conduction-band bottom by a hydrogen-like model.", "The level (+1/0) is shallow: no deeper state of its electron was found by a search that began in PBEsol, and a hydrogen-like model with a calculated band mass of 0.27 free-electron masses binds it by roughly 0.022 eV.", "At a charge of +1, it has 6 O at 1.76 to 2.04 Å.", "From its element at 0 K, whatever else that would form, it costs 2.31 eV less.", "O₂ is taken as no richer than at 1000 K and 1 bar, and all else is at 0 K. With the Fermi level less than 1.37 eV above the valence-band top its energy is below zero, so it would form until it had pushed the Fermi level back.", "HSE06 often makes so wide a gap too narrow, by a few tenths of an eV or, in the widest, by over 2 eV, so levels may lie further from one edge or both than is given, and one just inside the true gap may be missed. The edges' error also passes into the formation energies of charged states, and of those with a shallow or localised carrier.", "The chemical potentials rest on energies at 0 K in r²SCAN, by our DFT code, of the elements, the host and any competing phases, each relaxed within its symmetry and searched for lower magnetic states in small cells. Those phases were picked from lists of known and predicted crystals by earlier calculations and learned potentials' estimates, so one may have been missed. Unmeasured cells that seem to be only the host with a little of the guest weren't counted."], "on HSE06": ["Our DFT code then relaxed the perfect cell and two of the defect's structures in HSE06, on the same lattice. The perfect cell's atoms moved by up to 0.01 Å, which gained 0.04 eV, and the defect's structures were given the same moves beforehand. The valence-band top and the gap of 3.78 eV are HSE06's by our DFT code for the crystal's own cell, whose atoms were relaxed likewise, but on a k-mesh and with its symmetry kept. That widened the gap by 0.02 eV.", "At each structure's end our DFT code searched for a lower electronic state, with the net spin free. The atoms were held in that search, so it can miss a state that is lower only once they have moved. For the states that count it found none more than 0.03 eV lower.", "With r²SCAN, VASP also relaxed the states that are stable or nearly so in a larger supercell, of 234 atoms whose images lie 13.5 Å apart, and corrected them likewise. That changed their energies by −0.01 eV at +1. HSE06 wasn't run in that cell, and its energies at those charges are given the same changes. Any other charge takes the change of the nearest one that was repeated.", "As the Fermi level rises through the gap, the defect's charge goes from +1 to 0. (+1/0) is shallow: no deeper state of its electron was found, and a hydrogen-like model with a calculated band mass of 0.27 free-electron masses binds it by roughly 0.022 eV. No negative state was found to be stable in the gap.", "Counting from the valence-band top, the study from r²SCAN's energies, in HSE06's gap of 3.76 eV on r²SCAN's structure, has (+1/0) shallow, about 0.022 eV from the conduction-band bottom by a hydrogen-like model.", "At a charge of +1, it has 6 O at 1.74 to 2.06 Å.", "In HSE06 some of the charge is in a band at a charge of 0, so that state is left out.", "The defect's own relaxation in HSE06 gained 0.03 eV at +1.", "These further numbers aren't settled. A state at a charge of 0 isn't counted, since some of the charge is in a band. If it is counted, then by HSE06's own states, at +1 and 0, (+1/0) lies 0.78 eV inside the conduction band. The energy of so spread an electron depends on the cell. At its one k-point, the perfect crystal's lowest empty level lies 1.06 eV above the conduction-band bottom, and the electron gains up to 0.15 eV by exchange with itself.", "A shallow level's depth isn't the hybrid's own, since the model takes the mass and permittivity that the study in r²SCAN used. HSE06 often makes so wide a gap too narrow, by a few tenths of an eV or, in the widest, by over 2 eV, so levels may lie further from one edge or both than is given, and one just inside the true gap may be missed."], "on DD-RSH-CAM": ["Our DFT code then relaxed the perfect cell and two of the defect's structures in DD-RSH-CAM, on the same lattice. The perfect cell's atoms moved by up to 0.01 Å, which gained 0.12 eV, and the defect's structures were given the same moves beforehand. The valence-band top and the gap of 5.19 eV are DD-RSH-CAM's by our DFT code for the crystal's own cell, whose atoms were relaxed likewise, but on a k-mesh and with its symmetry kept. That widened the gap by 0.04 eV. DD-RSH-CAM's share of exact exchange falls from 100% at short range to 25% at long range, which is the inverse of the crystal's electronic permittivity, and is half way between at 0.3 Å.", "At each structure's end our DFT code searched for a lower electronic state, with the net spin free. The atoms were held in that search, so it can miss a state that is lower only once they have moved. For the states that count it found none more than 0.03 eV lower.", "With r²SCAN, VASP also relaxed the states that are stable or nearly so in a larger supercell, of 234 atoms whose images lie 13.5 Å apart, and corrected them likewise. That changed their energies by −0.01 eV at +1. DD-RSH-CAM wasn't run in that cell, and its energies at those charges are given the same changes. Any other charge takes the change of the nearest one that was repeated.", "As the Fermi level rises through the gap, the defect's charge goes from +1 to 0. (+1/0) is shallow: no deeper state of its electron was found, and a hydrogen-like model with a calculated band mass of 0.27 free-electron masses binds it by roughly 0.022 eV. No negative state was found to be stable in the gap.", "Counting from the valence-band top, the study from r²SCAN's energies, in HSE06's gap of 3.8 eV, has (+1/0) shallow, about 0.022 eV from the conduction-band bottom by a hydrogen-like model.", "At a charge of +1, it has 6 O at 1.72 to 2.07 Å.", "In DD-RSH-CAM some of the charge is in a band at a charge of 0, so that state is left out.", "The defect's own relaxation in DD-RSH-CAM gained 0.07 eV at +1.", "These further numbers aren't settled. A state at a charge of 0 isn't counted, since some of the charge is in a band. If it is counted, then by DD-RSH-CAM's own states, at +1 and 0, (+1/0) lies 0.55 eV inside the conduction band. The energy of so spread an electron depends on the cell. At its one k-point, the perfect crystal's lowest empty level lies 1.17 eV above the conduction-band bottom, and the electron gains up to 0.46 eV by exchange with itself.", "A shallow level's depth isn't the hybrid's own, since the model takes the mass and permittivity that the study in r²SCAN used. In our tests on oxides of Zn, Cd or main-group metals, DD-RSH-CAM's gap was usually wider than the measured one, in nine of them by 0.7 eV on average. So this gap may be too wide, and levels may lie nearer one edge or both than is given."]}, "run_times": ["HSE06 single point, with a search for lower states, in our DFT code (96 atoms): 423 s on 8 vCPUs (AMD EPYC).", "HSE06 relaxation, with a search for lower states, in our DFT code, 3 runs (96 to 97 atoms): 563 to 1,172 s each on 8 vCPUs (AMD EPYC, Intel Xeon).", "HSE06 band edges of the host in our DFT code (6 atoms): 5 s on 16 vCPUs (AMD EPYC).", "HSE06 relaxation of the host's own cell in our DFT code (6 atoms): 18 s on 8 vCPUs (AMD EPYC).", "HSE06 band edges of the host in our DFT code (6 atoms): 11 s on 8 vCPUs (AMD EPYC).", "DD-RSH-CAM single point, with a search for lower states, in our DFT code (96 atoms): 715 s on 8 vCPUs (AMD EPYC).", "DD-RSH-CAM relaxation, with a search for lower states, in our DFT code, 3 runs (96 to 97 atoms): 428 to 1,977 s each on 8 vCPUs (AMD EPYC, Intel Xeon).", "DD-RSH-CAM band edges of the host in our DFT code (6 atoms): 8 s on 16 vCPUs (AMD EPYC).", "DD-RSH-CAM relaxation of the host's own cell in our DFT code (6 atoms): 23 s on 8 vCPUs (AMD EPYC).", "DD-RSH-CAM band edges of the host in our DFT code (6 atoms): 26 s on 8 vCPUs (AMD EPYC).", "HSE06 single point of a reference in our DFT code (1 atoms): 10 s on 8 vCPUs (AMD EPYC).", "r²SCAN single point, with a search for lower states, in our DFT code, 2 runs (96 to 97 atoms): 58 to 153 s each on 8 vCPUs (AMD EPYC, Intel Xeon).", "r²SCAN single point of a reference in our DFT code (1 atoms): 3 s on 8 vCPUs (AMD EPYC)."]}